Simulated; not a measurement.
{"formula": "Sr3SnO", "space_group": "Pm-3m", "property": "Seebeck coefficient against doping and temperature", "of": {"carriers": "electrons"}, "method": {"name": "Boltzmann equation at a constant relaxation time, on HSE06's bands with spin–orbit coupling, as our own script fitted them to its levels and r²SCAN's", "program": "The DFT code and BoltzTraP2 26.3.1", "known_error": "In our tests on five undoped semimetals at 300 K, it had the wrong sign in two, and missed the measured coefficients by 8 to 79 μV/K, while it gave another, Fe₂VAl, a false gap of about 1 eV. In our tests on 16 doped crystals with gaps under 1 eV in r²SCAN, it missed 66 measured coefficients by 20 μV/K in the median, and nine in ten by under 70."}, "notes": ["BoltzTraP2 interpolated the bands from 42 k-points that symmetry leaves distinct, and misses further points near the edges by about 7 meV.", "Each mass is that of one parabolic band with as many electrons and the same conductivity or Seebeck coefficient. Those are of the electrons alone, and count the undoped crystal's own among them.", "While one sign of carrier conducts, the coefficient depends on how the relaxation time changes with energy, and not on its length. The second set of values has scattering in proportion to the density of states, which in doped crystals missed measurements by more, nearly always falling short, and sometimes had the wrong sign.", "Doping only moves the Fermi level in the static crystal's bands, which is crude at 10²¹ per cm³. Phonon drag and polarons are left out, and whether the crystal can be so doped or so heated isn't calculated."], "caution": "Some of these results are doubtful; see the notes after them.", "structure": {"cell": {"a": 5.122}, "sites": [["Sr", "3c", 0, 0.5, 0.5], ["Sn", "1a", 0, 0, 0], ["O", "1b", 0.5, 0.5, 0.5]], "relaxed_in": "r²SCAN+rVV10", "starting_structure": "a calculated one from the Materials Project"}, "values": {"net_doping_per_cm3": [1e+18, 1e+19, 1e+20, 1e+21], "seebeck_coefficient_microvolt_per_K": {"300 K": [-76, -98, -46, null], "600 K": [-21, -114, -87, null], "900 K": [-4, -61, -119, null]}, "seebeck_coefficient_with_scattering_by_density_of_states_microvolt_per_K": {"300 K": [7, -15, -8, null], "600 K": [25, 4, -10, null], "900 K": [23, 18, -8, null]}, "conductivity_over_relaxation_time_1e18_per_ohm_m_s": {"300 K": [0.97, 3.1, 13, null], "600 K": [2.2, 3.0, 13, null], "900 K": [4.0, 4.2, 12, null]}, "undoped_seebeck_coefficient_microvolt_per_K": {"300 K": -9, "600 K": -4, "900 K": 3}, "undoped_seebeck_coefficient_with_scattering_by_density_of_states_microvolt_per_K": {"300 K": 38, "600 K": 27, "900 K": 24}, "undoped_conductivity_over_relaxation_time_1e18_per_ohm_m_s": {"300 K": 0.9, "600 K": 2.2, "900 K": 4.0}, "undoped_carriers_of_each_sign_per_cm3": {"300 K": 9.2e+17, "600 K": 4.1e+18, "900 K": 1.1e+19}, "fermi_level_above_the_conduction_band_bottom_eV": {"300 K": [0.01, 0.08, 0.25, null], "600 K": [-0.01, 0.04, 0.23, null], "900 K": [-0.03, 0.01, 0.2, null]}, "conductivity_mass_in_electron_masses": {"300 K": [0.065, 0.093, 0.21, null], "600 K": [0.11, 0.13, 0.22, null], "900 K": [0.17, 0.17, 0.24, null]}, "seebeck_mass_in_electron_masses": {"300 K": [0.15, 0.17, 0.33, null], "600 K": [0.21, 0.22, 0.33, null], "900 K": [0.27, 0.27, 0.35, null]}, "highest_power_factor_over_relaxation_time_1e10_W_per_m_K2_s": {"300 K": 3.0, "600 K": 9.7, "900 K": 18}, "doping_at_that_power_factor_per_cm3": {"300 K": 1e+19, "600 K": 9e+19, "900 K": 2e+20}, "seebeck_coefficient_at_that_power_factor_microvolt_per_K": {"300 K": -94, "600 K": -91, "900 K": -102}, "with_a_coefficient_of_at_least_100_microvolt_per_K": {"highest_power_factor_over_relaxation_time_1e10_W_per_m_K2_s": {"300 K": 2.9, "600 K": 9.6}, "doping_at_that_power_factor_per_cm3": {"300 K": 9e+18, "600 K": 7e+19}, "seebeck_coefficient_at_that_power_factor_microvolt_per_K": {"300 K": -101, "600 K": -101}}, "gap_of_these_bands_eV": 0.0}, "ground_state": {"method": "r²SCAN+rVV10", "program": "dft", "energy_above_hull_meV_per_atom": 0, "magnetic_order": "none"}, "notes_on_the_results": {"notes": ["The bands are r²SCAN's, corrected by a fit to HSE06's own levels at 60 k-points. Near the edges the fit misses a point that is left out of it by about 16 meV, on average.", "The bands have next to no gap or overlap, against a gap of 0.02 eV in r²SCAN with spin–orbit coupling. A narrow gap or an overlap can change much with the method, and these results with it.", "Within 0.3 eV of their bottom, the conduction bands have minima at a point near k = (0.03, 0, 0) (6 valleys). Here k is in the reciprocal axes of the conventional cell. Valleys with a barrier of under 15 meV between them count as one.", "If the real crystal has a gap, even HSE06 may leave it too narrow or closed, since the structure was relaxed without one, which can move the bonds that set it.", "The undoped crystal's own electrons and holes change the coefficient by 10 μV/K or more up to 10¹⁸ per cm³ at 300 K, up to 10¹⁹ at 600 K and up to 10¹⁹ at 900 K, and the second set's often at heavier doping and lower temperature too. Those values hang on the gap, and on giving electrons and holes the same relaxation time.", "The undoped values hang on the gap, and the coefficient above all on the assumption that electrons and holes have the same relaxation time. At 300 and 600 K the two sets disagree even in its sign, so the bands alone don't settle it.", "A null Seebeck coefficient at one doping is where the Fermi level would lie over 0.5 eV beyond the gap, which wasn't calculated.", "The highest power factor is sought among the dopings of 10¹⁷ to 10²¹ per cm³ that give the coefficient the carriers' own sign, and leave the Fermi level within 0.5 eV of the gap. At 300 and 600 K its coefficient is under 100 μV/K in size, so the carriers' own conduction of heat would leave a poor thermoelectric.", "The remaining notes are on the crystal's structure and ground state.", "The ground state's bands, in r²SCAN+rVV10, touch or overlap only slightly, and that functional can close a real gap."]}, "run_times": {"this_property": ["r²SCAN single point, 2 runs (5 atoms): 2 s (5×5×5 k-mesh) and 3 s (686 k-points) on 4 vCPUs (AMD EPYC).", "r²SCAN single point with band energies, 3 runs (5 atoms, 500 k-points): from 3 s (bands at 2 k-points) to 25 s (bands at 204 k-points) on 4 vCPUs, summing to 40 s.", "r²SCAN+SOC single point with band energies, 3 runs (5 atoms, 500 k-points): from 20 s (bands at 18 k-points) to 21 s (bands at 20 k-points) on 4 vCPUs (AMD EPYC), summing to 61 s.", "r²SCAN+SOC single point with band energies, 2 runs (5 atoms, 500 k-points): 11 s (bands at 34 k-points) and 13 s (bands at 25 k-points) on 16 vCPUs (AMD EPYC).", "Gaussian-process model of a hybrid's correction to the bands, 4 runs: 1 to 2 s each on 4 vCPUs (Intel Xeon), summing to 6 s.", "HSE06+SOC single point with band energies, 3 runs (5 atoms, 54 k-points, light settings): from 51 s (bands at 4 k-points) to 6.3 min (bands at 20 k-points) on 16 vCPUs, summing to 12 min.", "BoltzTraP2, band interpolation and Boltzmann transport (5 atoms, 8 bands, 42 irreducible k-points): 5 s on 4 vCPUs (Intel Xeon).", "BoltzTraP2, band interpolation and search for valleys (5 atoms, 8 bands, 42 irreducible k-points): 6 s on 4 vCPUs (Intel Xeon).", "Together these used 3.4 vCPU-hours."]}}